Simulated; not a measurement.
{"material": "amorphous SiO₂/largely crystalline HfO₂ with an oxide layer of Pr", "family": "dipole layers between amorphous silica and largely crystalline hafnia", "design": {"dopant": "Pr", "codopant": null, "share": 50}, "added_cations_1e14_per_cm2": {"Pr": 7.26}, "method": "Learned potentials made this structure. NEP89 quenched the two films, and PET-MAD relaxed them, and then, with every mass set to 25 u, melted the middle of the stack at 5000 K, held it at 3200 K for 4.5 ps, cooled it to 1400 K in 9 ps and then to 100 K, and relaxed it. r²SCAN in our DFT code at 500 eV (PAW, Γ point, dipole correction) then relaxed it for up to 12 steps, towards 0.12 eV/Å. Atoms tagged 0 stayed where the potentials put them, and those tagged 2 moved as one body. The undoped stacks' and crystalline oxides' values were calculated beforehand in our DFT code, with the same PAW files. A threshold shift is the vacuum step of a blank, which is the same stack with a layer of HfO₂, less this stack's. The learned potential is poor for open 4f shells, so it melted La in place of Pr, and only the DFT relaxation tells the two apart. There Pr is trivalent, with its 4f electrons held in the core, so their levels are left out of the gap.", "check_against_measurements": "This method missed its check: for six elements, differences between mean shifts were 0.32 V off, where 0.25 was allowed and predicting no change gives 0.44. That supports a large change's direction, and not its size. The other quantities are unchecked. No measured shift was compared for Pr.", "limits": "There is no silicon channel, gate metal or fixed charge, and the layer was put at the interface by hand. The potentials have no explicit long-range electrostatics. PET-MAD's energies favour large dipoles more than r²SCAN's do, so it probably exaggerates differences between layers. The slab's free faces can set its gap. The melt's height is fixed by an assumed volume for each oxide, which the added thickness mostly repeats.", "note": "This is one small glass. Its step scatters from glass to glass by 0.6 to 1.2 V, depending on the layer, so only the mean of many is a prediction. A state's shares are as our DFT code divides it among the atoms, and another division would give other shares.", "caution": "Some of these results are doubtful; see the notes after them.", "zero_of_the_shifts": "The blank only adds HfO₂ to HfO₂, which should shift nothing, yet its vacuum step lies 0.26 ± 0.05 V from that of the stack with no layer, for an unknown cause. So the zero of these shifts is unsure by about that much, and those from the blank were mostly more negative than the measured ones.", "threshold_shift_of_all_cells_V": {"mean": -0.682, "standard_error": 0.071, "cells": 128, "mean_from_the_stack_with_no_layer": -0.417}, "r2SCAN": {"vacuum_step_hafnia_less_silica_eV": 0.049, "slab_gap_eV": 3.638, "highest_filled_state_shares": {"O": 0.96, "Si": 0.0, "Hf": 0.01, "Pr": 0.03}, "lowest_empty_state_shares": {"O": 0.69, "Si": 0.18, "Hf": 0.01, "Pr": 0.13}, "threshold_shift_V": -1.325, "largest_force_left_eV_per_angstrom": 0.231, "dopants": {"Pr": {"effective_coordination_number": 5.38, "oxygen_bond_angstrom": 2.394, "share_of_its_oxygens_on_Si": 0.32, "share_of_its_oxygens_on_Hf": 0.64}}, "Si_O_Si_bridges": 44, "oxygens_on_one_Si": 8, "O_O_bonds": 0}, "structure_from_the_learned_potentials": {"cell_angstrom": [10.5, 10.5, 30.0], "elements": "O O O O O O Si O Si Si Si O O O O O Si Si Si O O O O O O Si Si Si O O O Si O O O O Si O O O O Si O O O O Si Si O O Si Si O O Si O O O O O Si Si Si Si O O O Si O O O Si O O Hf O O Hf Hf Hf O O O Hf O O O O Hf O O O Hf O O Hf O O O O Hf O Hf O O Hf O O O O O O Hf Hf Hf O Hf Hf O O O Hf Hf O Hf O O O Hf O Hf O O O O O O O O Hf Hf O O Hf Pr Pr O Pr O Pr Pr Pr O O O Pr O O O O Pr O O O", "tags": "01000110010010111010110110011101111010000110111101110000110000011010101022221112112112212212212122211122122221112211111112221112121121212122221111111111111111111111", "positions_angstrom": [[2.609, 7.785, 8.496], [5.835, 1.842, 18.148], [5.663, 5.964, 8.713], [4.306, 8.141, 6.548], [8.296, 1.01, 6.385], [6.71, 7.859, 12.202], [0.046, 2.082, 12.494], [8.242, 5.737, 7.708], [5.286, 4.387, 8.647], [9.506, 4.628, 11.842], [10.488, 8.053, 6.662], [6.395, 3.799, 7.638], [6.953, 2.658, 15.974], [2.153, 3.563, 5.928], [5.385, 3.637, 10.042], [1.175, 9.795, 9.74], [2.41, 4.23, 11.869], [8.825, 5.439, 6.222], [1.265, 8.202, 9.348], [3.838, 4.085, 7.985], [5.068, 0.909, 10.646], [2.388, 5.737, 12.482], [0.274, 1.742, 6.218], [6.356, 10.452, 12.737], [2.039, 7.213, 18.883], [6.728, 1.001, 6.715], [0.624, 3.317, 6.462], [5.399, 1.213, 12.228], [7.627, 6.797, 10.051], [10.227, 1.092, 11.21], [6.477, 1.127, 8.343], [5.882, 0.13, 9.49], [1.4, 3.072, 12.44], [7.041, 9.788, 10.31], [3.882, 3.749, 12.239], [6.797, 8.0, 7.732], [0.888, 3.564, 9.566], [1.538, 8.068, 6.144], [9.853, 0.628, 8.412], [2.889, 5.972, 6.473], [6.051, 10.086, 6.291], [1.181, 6.825, 12.289], [1.317, 1.991, 9.605], [4.785, 4.361, 5.568], [6.149, 2.694, 12.319], [2.114, 4.361, 10.271], [6.271, 1.304, 16.619], [0.348, 0.695, 9.728], [9.567, 6.902, 5.924], [10.053, 4.143, 10.37], [7.312, 9.389, 11.892], [7.011, 6.425, 11.51], [9.976, 4.324, 5.892], [4.895, 9.647, 8.612], [7.15, 6.618, 8.525], [6.222, 2.207, 5.731], [10.414, 5.802, 12.511], [1.171, 7.398, 10.756], [7.487, 4.775, 5.459], [0.604, 3.731, 8.016], [3.409, 4.463, 6.451], [5.507, 8.925, 7.294], [6.265, 3.812, 6.017], [5.349, 3.931, 11.618], [1.241, 7.951, 13.436], [0.049, 7.833, 8.314], [9.392, 3.234, 12.667], [2.859, 7.511, 6.912], [8.077, 5.34, 12.07], [9.984, 9.557, 6.313], [0.184, 1.198, 13.814], [9.77, 0.587, 6.805], [8.903, 3.576, 22.527], [1.91, 8.827, 22.534], [7.153, 10.241, 23.012], [3.653, 1.181, 24.541], [0.146, 2.143, 20.651], [5.377, 8.54, 20.428], [1.904, 3.19, 20.355], [5.405, 2.328, 24.115], [5.408, 7.136, 18.822], [8.885, 1.791, 18.979], [3.659, 8.872, 24.492], [1.986, 8.666, 20.42], [8.901, 6.878, 18.888], [1.906, 6.105, 22.724], [7.156, 6.432, 24.536], [8.905, 9.747, 19.013], [7.155, 4.99, 23.011], [1.906, 3.577, 22.53], [7.031, 2.107, 20.571], [5.408, 3.574, 22.528], [3.654, 10.24, 23.016], [8.681, 4.219, 18.482], [8.905, 8.825, 22.53], [7.111, 5.897, 19.08], [0.156, 6.431, 24.539], [5.404, 0.853, 22.727], [7.155, 1.182, 24.537], [5.227, 0.292, 15.96], [8.896, 3.301, 20.411], [5.354, 4.532, 18.845], [8.904, 2.328, 24.112], [3.656, 3.623, 24.486], [3.72, 4.661, 20.909], [1.907, 7.576, 24.116], [1.906, 0.855, 22.726], [0.154, 1.183, 24.539], [3.657, 6.43, 24.537], [3.55, 5.836, 17.16], [1.711, 9.766, 18.689], [1.647, 1.96, 18.662], [0.155, 10.242, 23.015], [3.656, 4.99, 23.011], [8.923, 8.388, 20.462], [0.378, 6.357, 17.043], [8.812, 2.489, 17.04], [3.672, 5.919, 19.24], [7.205, 4.678, 20.796], [3.528, 2.57, 16.53], [4.455, 8.103, 15.654], [5.406, 7.577, 24.112], [1.905, 2.328, 24.114], [0.154, 8.873, 24.49], [5.388, 3.293, 20.461], [3.745, 2.193, 20.228], [9.991, 3.566, 15.941], [8.905, 0.852, 22.724], [0.308, 6.025, 19.108], [5.404, 8.825, 22.528], [7.243, 0.51, 19.253], [7.126, 9.896, 20.93], [5.406, 6.102, 22.722], [3.667, 9.918, 20.784], [7.153, 8.874, 24.487], [5.668, 9.736, 18.758], [7.155, 3.625, 24.489], [7.135, 7.381, 20.597], [0.152, 3.624, 24.486], [0.155, 4.992, 23.012], [8.906, 7.577, 24.116], [8.906, 6.104, 22.725], [0.234, 7.429, 20.588], [0.158, 0.622, 19.131], [4.953, 4.289, 16.46], [10.021, 9.447, 14.34], [7.606, 0.458, 17.027], [2.253, 7.702, 16.607], [5.681, 5.519, 11.746], [6.425, 8.439, 16.69], [3.746, 9.724, 14.212], [1.417, 2.069, 15.785], [3.685, 7.39, 20.696], [1.915, 4.677, 19.049], [1.95, 9.993, 15.521], [3.628, 0.765, 18.344], [10.454, 4.709, 20.747], [8.797, 9.408, 12.439], [10.248, 1.055, 16.978], [4.088, 1.138, 13.118], [9.032, 5.861, 15.94], [6.957, 5.977, 16.962], [0.242, 9.958, 20.879], [8.534, 8.065, 15.474]]}, "structure_after_r2SCAN": {"cell_angstrom": [10.5, 10.5, 30.0], "elements": "O O O O O O Si O Si Si Si O O O O O Si Si Si O O O O O O Si Si Si O O O Si O O O O Si O O O O Si O O O O Si Si O O Si Si O O Si O O O O O Si Si Si Si O O O Si O O O Si O O Hf O O Hf Hf Hf O O O Hf O O O O Hf O O O Hf O O Hf O O O O Hf O Hf O O Hf O O O O O O Hf Hf Hf O Hf Hf O O O Hf Hf O Hf O O O Hf O Hf O O O O O O O O Hf Hf O O Hf Pr Pr O Pr O Pr Pr Pr O O O Pr O O O O Pr O O O", "tags": "01000110010010111010110110011101111010000110111101110000110000011010101022221112112112212212212122211122122221112211111112221112121121212122221111111111111111111111", "positions_angstrom": [[2.609, 7.785, 8.496], [6.499, 0.565, 17.438], [5.663, 5.964, 8.713], [4.306, 8.141, 6.548], [8.296, 1.01, 6.385], [6.728, 7.795, 12.144], [0.098, 1.866, 12.467], [8.242, 5.737, 7.708], [5.286, 4.387, 8.647], [9.534, 4.429, 11.756], [10.488, 8.053, 6.662], [6.395, 3.799, 7.638], [7.48, 1.559, 15.228], [2.153, 3.563, 5.928], [5.468, 3.621, 10.027], [1.149, 9.717, 9.79], [2.446, 4.021, 11.817], [8.825, 5.439, 6.222], [1.261, 8.145, 9.361], [3.838, 4.085, 7.985], [5.106, 0.903, 10.631], [2.44, 5.523, 12.435], [0.274, 1.742, 6.218], [6.422, 10.366, 12.609], [2.605, 5.924, 18.044], [6.728, 1.001, 6.715], [0.624, 3.317, 6.462], [5.411, 1.12, 12.235], [7.649, 6.736, 10.046], [10.128, 1.132, 11.069], [6.477, 1.127, 8.343], [5.908, 0.11, 9.48], [1.455, 2.858, 12.363], [7.067, 9.715, 10.219], [3.928, 3.562, 12.168], [6.797, 8.0, 7.732], [0.932, 3.42, 9.532], [1.538, 8.068, 6.144], [9.853, 0.628, 8.412], [2.889, 5.972, 6.473], [6.051, 10.086, 6.291], [1.242, 6.612, 12.226], [1.397, 1.862, 9.513], [4.785, 4.361, 5.568], [6.172, 2.621, 12.372], [2.148, 4.224, 10.232], [6.841, 0.182, 15.859], [0.348, 0.632, 9.706], [9.567, 6.902, 5.924], [10.069, 3.935, 10.315], [7.398, 9.312, 11.79], [7.059, 6.331, 11.511], [9.976, 4.324, 5.892], [4.895, 9.647, 8.612], [7.15, 6.618, 8.525], [6.222, 2.207, 5.731], [10.465, 5.59, 12.419], [1.222, 7.252, 10.718], [7.487, 4.775, 5.459], [0.604, 3.731, 8.016], [3.409, 4.463, 6.451], [5.507, 8.925, 7.294], [6.265, 3.812, 6.017], [5.4, 3.853, 11.607], [1.38, 7.667, 13.407], [0.049, 7.833, 8.314], [9.488, 3.109, 12.724], [2.859, 7.511, 6.912], [8.11, 5.154, 11.947], [9.984, 9.557, 6.313], [0.354, 0.733, 13.52], [9.77, 0.587, 6.805], [9.466, 2.212, 21.631], [2.473, 7.463, 21.638], [7.716, 8.877, 22.116], [4.216, -0.183, 23.645], [0.741, 0.82, 19.779], [5.932, 7.226, 19.544], [2.486, 1.917, 19.445], [5.968, 0.964, 23.219], [5.969, 5.867, 17.936], [9.461, 0.51, 18.129], [4.222, 7.508, 23.596], [2.558, 7.352, 19.547], [9.456, 5.561, 17.969], [2.47, 4.742, 21.828], [7.719, 5.068, 23.641], [9.496, 8.451, 18.08], [7.718, 3.627, 22.115], [2.469, 2.214, 21.634], [7.62, 0.771, 19.767], [5.971, 2.21, 21.632], [4.218, 8.876, 22.12], [9.06, 2.93, 17.722], [9.468, 7.461, 21.635], [7.656, 4.586, 18.229], [0.72, 5.068, 23.643], [5.967, -0.51, 21.831], [7.719, -0.182, 23.641], [5.752, -0.821, 15.27], [9.449, 1.98, 19.575], [5.925, 3.268, 17.934], [9.467, 0.965, 23.216], [4.22, 2.259, 23.59], [4.261, 3.329, 19.981], [2.47, 6.212, 23.221], [2.469, -0.509, 21.83], [0.718, -0.181, 23.643], [4.22, 5.066, 23.641], [4.116, 4.791, 16.223], [2.274, 8.449, 17.796], [2.186, 0.701, 17.751], [0.718, 8.878, 22.119], [4.219, 3.627, 22.115], [9.487, 7.071, 19.544], [0.94, 5.319, 16.173], [9.353, 1.433, 16.275], [4.229, 4.628, 18.303], [7.729, 3.356, 19.941], [4.282, 1.52, 16.062], [4.764, 7.151, 14.752], [5.969, 6.214, 23.217], [2.468, 0.964, 23.219], [0.718, 7.509, 23.594], [5.956, 1.954, 19.522], [4.292, 0.881, 19.343], [10.598, 2.646, 15.465], [9.468, -0.512, 21.828], [0.895, 4.759, 18.193], [5.967, 7.462, 21.632], [7.845, -0.79, 18.413], [7.724, 8.55, 20.035], [5.969, 4.739, 21.826], [4.236, 8.581, 19.893], [7.716, 7.51, 23.591], [6.252, 8.453, 17.881], [7.718, 2.261, 23.593], [7.703, 6.055, 19.712], [0.716, 2.26, 23.59], [0.718, 3.628, 22.116], [9.469, 6.214, 23.22], [9.469, 4.74, 21.829], [0.784, 6.109, 19.697], [0.73, -0.658, 18.267], [5.561, 3.223, 15.491], [10.008, 8.974, 14.329], [8.202, -0.706, 16.055], [2.722, 6.745, 15.858], [5.722, 5.436, 11.815], [6.728, 7.142, 15.89], [4.225, 9.021, 13.617], [2.12, 1.216, 15.315], [4.264, 6.051, 19.808], [2.473, 3.379, 18.065], [2.831, 9.432, 15.234], [4.212, -0.512, 17.419], [11.041, 3.384, 19.825], [8.873, 9.291, 12.308], [10.767, -0.088, 16.125], [4.132, 0.93, 13.14], [9.547, 4.896, 15.118], [7.46, 4.74, 16.063], [0.796, 8.63, 19.981], [8.794, 7.068, 14.777]]}, "notes_on_the_results": {"known_limit": "Where our DFT code holds a lanthanide's 4f shell in the core, it uses pslibrary's PAW files with an added f projector. That projector was set by agreement with VASP, so a repeat in VASP isn't wholly independent. "}, "run_times": ["melt and quench of 2 cells with the learned potential PET-MAD, 64 runs (164 atoms): 1,977 to 4,476 s each on 4 vCPUs (AMD EPYC, Intel Xeon).", "r²SCAN relaxation in our DFT code, 128 runs (164 atoms): 141 to 1,120 s each on 16 vCPUs (AMD EPYC, Intel Xeon).", "HSE06 single point in our DFT code, 4 runs (164 atoms): 504 to 854 s each on 16 vCPUs (AMD EPYC, Intel Xeon)."]}